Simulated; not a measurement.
{"formula": "MnTi3V2(PO4)6", "space_group": "R3", "property": "electric field gradients and quadrupole couplings", "method": {"name": "r²SCAN+U (U = 1.7 eV on Mn, 1.4 eV on Ti and 1 eV on V)", "program": "dft", "known_error": "In our tests on 74 crystals, none a known magnet or with a U, 83 quadrupole couplings lay typically 10% from the measured ones, but small ones can be far off, and in four salts with nearly degenerate d orbitals Fe's Mössbauer splittings were mostly 1.6 to 3 times too large."}, "notes": ["The gradients are for atoms at rest. Vzz is the tensor's principal value of largest size. A coupling is the size of eQVzz/h, for the isotope's tabulated quadrupole moment Q (Stone, IAEA, INDC(NDS)-0833, 2021). A site's number counts its element's sites in the structure's order.", "The gradients are those of the magnetic state, whose order, uneven filling of the orbitals or slight distortion can give a site a gradient or an asymmetry that the structure's symmetry forbids. Where it makes a site's atoms differ, the largest is given. An NQR line leaves out the hyperfine field of that order, which would split it.", "The remaining notes are on the crystal's structure and ground state.", "In our tests on oxides, the gap in r²SCAN with a U missed measured ones by 0.5 eV on average, and was about as often too wide as too narrow.", "r²SCAN+U can choose the wrong magnetic order, or give one to a crystal that really has none."], "caution": "The crystal's structure or ground state is in some doubt; see the notes after the results.", "structure": {"cell": {"a": 8.615, "c": 20.66}, "sites": [["Mn", "3a", 0, 0, -0.0012], ["Ti", "3a", 0, 0, 0.2091], ["Ti", "3a", 0, 0, 0.5015], ["Ti", "3a", 0, 0, 0.7125], ["V", "3a", 0, 0, 0.357], ["V", "3a", 0, 0, 0.8561], ["P", "9b", 0.0355, 0.3679, 0.7703], ["P", "9b", 0.0438, 0.6725, 0.2717], ["O", "9b", 0.0028, 0.1892, 0.163], ["O", "9b", -0.001, 0.8083, 0.6666], ["O", "9b", 0.0206, 0.1819, 0.78], ["O", "9b", 0.0181, 0.8375, 0.279], ["O", "9b", 0.1185, 0.4544, 0.7079], ["O", "9b", 0.1624, 0.6963, 0.5918], ["O", "9b", 0.1687, 0.7034, 0.2143], ["O", "9b", 0.1608, 0.4928, 0.1032]], "relaxed_in": "r²SCAN+U (U = 1.7 eV on Mn, 1.4 eV on Ti and 1 eV on V)", "starting_structure": "a calculated one from the Materials Project"}, "values": {"sites": {"Mn": {"Vzz_1e21_V_per_m2": 2.77, "asymmetry": 0.0, "isotope": "55Mn", "quadrupole_coupling_size_MHz": 22.1, "highest_NQR_line_MHz": 6.62}, "Ti1": {"Vzz_1e21_V_per_m2": -0.13, "asymmetry": 0.0, "isotope": "49Ti", "quadrupole_coupling_size_MHz": 0.775, "highest_NQR_line_MHz": 0.166}, "Ti2": {"Vzz_1e21_V_per_m2": 0.39, "asymmetry": 0.0, "isotope": "49Ti", "quadrupole_coupling_size_MHz": 2.33, "highest_NQR_line_MHz": 0.5}, "Ti3": {"Vzz_1e21_V_per_m2": -0.057, "asymmetry": 0.0, "isotope": "49Ti", "quadrupole_coupling_size_MHz": 0.338, "highest_NQR_line_MHz": 0.072}, "V1": {"Vzz_1e21_V_per_m2": -1.11, "asymmetry": 0.0, "Vzz_axis": "along c", "isotope": "51V", "quadrupole_coupling_size_MHz": 1.4, "highest_NQR_line_MHz": 0.3}, "V2": {"Vzz_1e21_V_per_m2": -0.4, "asymmetry": 0.0, "Vzz_axis": "along c", "isotope": "51V", "quadrupole_coupling_size_MHz": 0.499, "highest_NQR_line_MHz": 0.107}, "P1": {"Vzz_1e21_V_per_m2": -3.45, "asymmetry": 0.26}, "P2": {"Vzz_1e21_V_per_m2": -2.48, "asymmetry": 0.67}, "O1": {"Vzz_1e21_V_per_m2": 10.0, "asymmetry": 0.04, "isotope": "17O", "quadrupole_coupling_size_MHz": 6.19, "highest_NQR_line_MHz": 1.86}, "O2": {"Vzz_1e21_V_per_m2": 10.0, "asymmetry": 0.1, "isotope": "17O", "quadrupole_coupling_size_MHz": 6.22, "highest_NQR_line_MHz": 1.86}, "O3": {"Vzz_1e21_V_per_m2": 9.37, "asymmetry": 0.62, "isotope": "17O", "quadrupole_coupling_size_MHz": 5.8, "highest_NQR_line_MHz": 1.64}, "O4": {"Vzz_1e21_V_per_m2": 9.47, "asymmetry": 0.71, "isotope": "17O", "quadrupole_coupling_size_MHz": 5.86, "highest_NQR_line_MHz": 1.63}, "O5": {"Vzz_1e21_V_per_m2": 8.5, "asymmetry": 0.19, "isotope": "17O", "quadrupole_coupling_size_MHz": 5.26, "highest_NQR_line_MHz": 1.57}, "O6": {"Vzz_1e21_V_per_m2": 9.88, "asymmetry": 0.35, "isotope": "17O", "quadrupole_coupling_size_MHz": 6.11, "highest_NQR_line_MHz": 1.79}, "O7": {"Vzz_1e21_V_per_m2": 9.43, "asymmetry": 0.06, "isotope": "17O", "quadrupole_coupling_size_MHz": 5.83, "highest_NQR_line_MHz": 1.75}, "O8": {"Vzz_1e21_V_per_m2": 9.58, "asymmetry": 0.53, "isotope": "17O", "quadrupole_coupling_size_MHz": 5.93, "highest_NQR_line_MHz": 1.7}}}, "ground_state": {"method": "r²SCAN+U", "program": "dft", "energy_above_hull_meV_per_atom": 28, "magnetic_order": "ferrimagnetic", "kind_of_order_is_decided_in_this_method": false}, "notes_on_the_results": {"notes": ["By Löwdin's projections, V1's d orbitals hold 3.43 electrons, and dxy + dx²−y² − (dxz + dyz)/2 − dz² is +0.17, with z along the axis of Vzz; V2's d orbitals hold 3.44 electrons, and dxy + dx²−y² − (dxz + dyz)/2 − dz² is +0.12, with z along the axis of Vzz. These counts move charge from anions to cations, so they compare only between sites with like neighbours, and to about 0.03 electron. A positive imbalance makes Vzz more positive, but uneven p orbitals, which aren't counted, often outweigh it.", "The remaining notes are on the crystal's structure and ground state.", "The magnetic order is undecided, since the lowest states are too close to rank with confidence.", "The gap depends on the order: in r²SCAN+U and on the same k-points, another state, with opposed spins and no net moment, has a gap that is 0.05 eV wider."]}, "run_times": {"this_property": ["r²SCAN+U single point with electric field gradients (36 atoms, 98 k-points, spin-polarised): 70 s on 16 vCPUs (AMD EPYC).", "r²SCAN+U single point (36 atoms, 98 k-points, spin-polarised): 79 s on 16 vCPUs (AMD EPYC).", "Together these used 40 vCPU-minutes."]}}